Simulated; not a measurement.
{"formula": "RbBr", "space_group": "Fm-3m", "property": "Seebeck coefficient against doping and temperature", "of": {"carriers": "holes"}, "method": {"name": "Boltzmann equation at a constant relaxation time, on HSE06's bands with spin–orbit coupling, as our own script fitted them to its levels and r²SCAN's", "program": "The DFT code and BoltzTraP2 26.3.1", "known_error": "In our only tests with gaps over 1 eV in r²SCAN, on three oxides and TiCoSb, whose gaps reach 2.2 eV, it fell short of all 14 measured coefficients, typically by a third."}, "notes": ["BoltzTraP2 interpolated the bands from 53 k-points that symmetry leaves distinct, and misses further points near the edges by about 1 meV.", "Each mass is that of one parabolic band with as many holes and the same conductivity or Seebeck coefficient.", "While one sign of carrier conducts, the coefficient depends on how the relaxation time changes with energy, and not on its length. The second set of values has scattering in proportion to the density of states, which in doped crystals missed measurements by more, nearly always falling short, and sometimes had the wrong sign.", "Doping only moves the Fermi level in the static crystal's bands, which is crude at 10²¹ per cm³. Phonon drag and polarons are left out, and whether the crystal can be so doped or so heated isn't calculated.", "The remaining notes are on the crystal's structure and ground state.", "The gap of a halide in r²SCAN+rVV10 is typically 25 to 35% too narrow, by our tests."], "caution": "Some of these results are doubtful; see the notes after them.", "values": {"net_doping_per_cm3": [1e+18, 1e+19, 1e+20, 1e+21], "seebeck_coefficient_microvolt_per_K": {"300 K": [671, 473, 279, 120], "600 K": [777, 579, 382, 196], "900 K": [828, 629, 431, 238]}, "seebeck_coefficient_with_scattering_by_density_of_states_microvolt_per_K": {"300 K": [602, 404, 213, 57], "600 K": [700, 501, 305, 122], "900 K": [759, 561, 363, 172]}, "conductivity_over_relaxation_time_1e18_per_ohm_m_s": {"300 K": [0.011, 0.11, 1.1, 9.6], "600 K": [0.0087, 0.087, 0.86, 7.9], "900 K": [0.0065, 0.065, 0.65, 6.1]}, "fermi_level_below_the_valence_band_top_eV": {"300 K": [-0.14, -0.08, -0.01, 0.08], "600 K": [-0.34, -0.22, -0.1, 0.04], "900 K": [-0.57, -0.39, -0.21, -0.03]}, "conductivity_mass_in_electron_masses": {"300 K": [2.6, 2.6, 2.6, 2.9], "600 K": [3.2, 3.3, 3.3, 3.6], "900 K": [4.3, 4.3, 4.3, 4.6]}, "seebeck_mass_in_electron_masses": {"300 K": [3.9, 4.0, 4.0, 4.5], "600 K": [4.5, 4.5, 4.5, 4.7], "900 K": [4.4, 4.4, 4.4, 4.4]}, "highest_power_factor_over_relaxation_time_1e10_W_per_m_K2_s": {"300 K": 14, "600 K": 30, "900 K": 34}, "doping_at_that_power_factor_per_cm3": {"300 K": 1e+21, "600 K": 1e+21, "900 K": 1e+21}, "seebeck_coefficient_at_that_power_factor_microvolt_per_K": {"300 K": 120, "600 K": 196, "900 K": 238}, "gap_of_these_bands_eV": 5.36}, "structure": {"cell": {"a": 6.847}, "sites": [["Rb", "4a", 0, 0, 0], ["Br", "4b", 0.5, 0.5, 0.5]], "relaxed_in": "r²SCAN+rVV10", "starting_structure": "a measured one from the Crystallography Open Database"}, "ground_state": {"method": "r²SCAN+rVV10", "program": "dft", "energy_above_hull_meV_per_atom": 0, "magnetic_order": "none"}, "notes_on_the_results": {"notes": ["The bands are r²SCAN's, corrected by a fit to HSE06's own levels at 53 k-points. Near the edges the fit misses a point that is left out of it by about 1 meV, on average.", "The bands have a gap of 5.36 eV, against a gap of 4.82 eV in r²SCAN with spin–orbit coupling.", "Within 0.3 eV of their top, the valence bands have maxima at Γ (one valley, shared by 2 bands).", "The highest power factor is sought among the dopings of 10¹⁷ to 10²¹ per cm³ that give the coefficient the carriers' own sign, and leave the Fermi level within 0.5 eV of the gap. At 300, 600 and 900 K it is still rising at one of those limits."]}, "run_times": {"this_property": ["r²SCAN single point, 2 runs (2 atoms): 4 s (5×5×5 k-mesh) and 4 s (8×8×8 k-mesh) on 4 vCPUs (AMD EPYC).", "r²SCAN single point with band energies, 2 runs (2 atoms, 5×5×5 k-mesh): 4 s (bands at 47 k-points) and 4 s (bands at 2 k-points) on 4 vCPUs (AMD EPYC).", "r²SCAN+SOC single point with band energies, 5 runs (2 atoms, 5×5×5 k-mesh): from 5 s (bands at 10 k-points) to 8 s (bands at 38 k-points) on 4 vCPUs (AMD EPYC), summing to 31 s.", "Gaussian-process model of a hybrid's correction to the bands, 3 runs: 1 s each on 4 vCPUs (AMD EPYC), summing to 3 s.", "HSE06+SOC single point with band energies, 2 runs (2 atoms, 4×4×4 k-mesh, light settings): 12 s (bands at 17 k-points) and 14 s (bands at 28 k-points) on 16 vCPUs (AMD EPYC).", "BoltzTraP2, band interpolation and Boltzmann transport (2 atoms, 4 bands, 53 irreducible k-points): 6 s on 4 vCPUs (AMD EPYC).", "BoltzTraP2, band interpolation and search for valleys (2 atoms, 4 bands, 53 irreducible k-points): 3 s on 4 vCPUs (AMD EPYC).", "Together these used 11 vCPU-minutes."]}}